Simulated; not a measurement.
{"formula": "In2Ti2O7", "space_group": "C2/m", "property": "surface energy and band edges", "of": {"face": "(1 1 0)", "termination": "O, with O at 0.14 Å and In at 0.61 Å beneath it as cut"}, "method": {"name": "r²SCAN on a slab, with HSE06 for the band edges that are marked so", "program": "dft", "known_error": "In our tests on ten faces, ionisation energies were on average 0.4 eV off in HSE06 and 0.8 in r²SCAN, and up to 1.1 and 1.7 too low (MgO), and seven faces' affinities 0.3 and 0.4 eV off on average, and up to 0.9 and 1.2; the surface energy is untested."}, "notes": ["The band edges are the crystal's own, and leave out the face's states in the gap.", "The cut breaks 13.9 In–O (2.21 Å) and 6.9 Ti–O (2.30 Å) bonds per nm², for the two new faces together.", "The slab is bare and stoichiometric. A learned potential (PET-OMat) chose its cut and starting positions, from which r²SCAN relaxed it, with its middle held. A reconstruction may have been missed.", "The remaining notes are on the crystal's structure and ground state.", "In a wide-gap oxide of Ti, V, Nb, Ta, Mo or W, the gap in r²SCAN is typically 0 to 15% below the measured edge of absorption, by our tests."], "structure": {"cell": {"a": 6.493, "b": 9.064, "c": 5.208, "beta": 100.72}, "sites": [["In", "4g", 0, 0.3117, 0], ["Ti", "4i", 0.2501, 0, 0.3994], ["O", "2c", 0, 0, 0.5], ["O", "4i", 0.429, 0, 0.7271], ["O", "8j", 0.2322, 0.1699, 0.2062]], "relaxed_in": "r²SCAN", "starting_structure": "a calculated one, made by putting other elements into a structure from the Materials Project or the Crystallography Open Database and relaxing it with the learned potential PET-OMat", "slab": {"atoms": 33, "thickness_A": 15.7, "surface_cell": {"a": 5.21, "b": 5.58, "gamma": 83.8}}}, "values": {"surface_energy_J_per_m2": 1.12, "ionisation_energy_eV": 7.77, "electron_affinity_eV": 3.96, "ionisation_energy_hse06_eV": 8.47, "electron_affinity_hse06_eV": 3.61, "gap_at_face_eV": 3.42, "filled_surface_states_above_valence_top_eV": 0.38, "tensile_surface_stress_averaged_over_directions_N_per_m": 2.4, "outer_atoms_move_out_from_slab_middle_A": {"O": -0.03}}, "ground_state": {"method": "r²SCAN", "program": "dft", "energy_above_hull_meV_per_atom": 33, "magnetic_order": "none"}, "run_times": {"this_property": ["The learned potential PET-OMat, first guess at the structure, which DFT may not use (11 atoms): 10 s on 4 vCPUs (AMD EPYC).", "The learned potential PET-OMat, screening and relaxations of candidate slabs, 3 runs (at most 128 atoms): from 41 s (1 face) to 6.5 min (14 faces) on 16 vCPUs, summing to 8.6 min.", "r²SCAN relaxation in a fixed cell, 2 runs (12 k-points, cell with vacuum): 15 s (22 atoms, 5 steps) and 28 s (33 atoms, 4 steps) on 4 vCPUs.", "r²SCAN relaxation in a fixed cell, 4 runs (cell with vacuum): from 16 s (33 atoms, 6 k-points, 7 steps) to 24 s (55 atoms, 12 k-points, 4 steps) on 16 vCPUs (AMD EPYC), summing to 76 s.", "r²SCAN single point, 8 runs: from 5 s (11 atoms, 80 k-points) to 58 s (33 atoms, 16 k-points, cell with vacuum) on 4 vCPUs, summing to 2.3 min.", "r²SCAN single point, 4 runs (cell with vacuum): from 13 s (33 atoms, 16 k-points) to 23 s (55 atoms, 16 k-points) on 16 vCPUs (AMD EPYC), summing to 68 s.", "r²SCAN single point with band energies, 3 runs (cell with vacuum): from 35 s (33 atoms, 16 k-points, bands at 38 k-points) to 45 s (55 atoms, 12 k-points, bands at 29 k-points) on 16 vCPUs (AMD EPYC), summing to 1.9 min.", "r²SCAN single point with band energies, 2 runs (11 atoms, bands at 1 k-point): 6 s (36 k-points) and 6 s (48 k-points) on 4 vCPUs (AMD EPYC).", "HSE06 single point with band energies (11 atoms, 36 k-points, bands at 5 k-points): 15 s on 16 vCPUs (AMD EPYC).", "HSE06 single point, 3 runs (cell with vacuum): from 3.3 min (22 atoms, 9 k-points) to 4.4 min (33 atoms, 6 k-points) on 16 vCPUs (AMD EPYC), summing to 11 min.", "Together these used 6.8 vCPU-hours.", "These runs were for 3 cuts of its faces together."]}}